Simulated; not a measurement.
{"formula": "AgCuF3", "space_group": "P2_1/c", "property": "orbital make-up of the electronic states", "method": {"name": "r²SCAN+U (U = 3 eV on Cu), with Löwdin's projections of the states", "program": "our DFT code", "known_error": "In our tests on eleven compounds of Cr to Ni, VASP's U, which acts on other orbitals than our DFT code's, gave the d states 1 to 9 points more of the valence edge, in one made the lowest empty state another band's, and moved the d states' centre up by up to 0.4 eV and the anion's p down by up to 0.6 in the five where those were compared, while another choice of orbitals often changes a share by 10 to 60% of itself."}, "notes": ["Our DFT code projects the states on free atoms' orbitals, made orthogonal by Löwdin's method, and our own script averages over energy, so counts and shares are approximate.", "A shell's centre is the mean energy of the middle 80% of its filled states, over all its element's atoms, and its marks are the means around their 10% and 90% points. Its count includes its share of the bonds, so a formally empty shell has one too.", "What a shell has below the lowest energy that is counted, as in the 2s bands of N, O and F, is left out, so its count can be short.", "Energies are from the valence-band top, and states are counted down to −12 eV. A shell may have gaps between its marks, so its centre is a mean and needn't be a level. Weight in a distant band can pull a mark far out, and the centre too.", "The U lowers the filled states of the shell that it acts on and raises the empty ones, so these figures depend on its size.", "The shares of the highest filled and the lowest empty state are means over any states that are degenerate with them. Those within 0.3 eV can differ, since a flatter band nearby can outweigh that state.", "The rest of the states lies in shells that aren't named, such as most elements' outer s, or in no orbital, as between the atoms. At the lowest empty state it is so large that the named shells are a poor description. Most metals' empty p shells aren't projected on, so their neighbours' counts and shares take in part of that weight.", "The remaining notes are on the crystal's structure and ground state.", "In our tests on five chlorides and bromides, the gap in r²SCAN with a U was up to 1.5 eV too narrow. We have tested no fluoride, whose gap may be several eV too narrow.", "r²SCAN+U can choose the wrong magnetic order, or give one to a crystal that really has none.", "Where Cu is beyond divalent, the gap and the moments can be false: r²SCAN with a U gave both to LaCuO₃, whose films are paramagnetic metals (Wang et al., arXiv:2504.07369, 2025)."], "caution": "The crystal's structure or ground state is in some doubt; see the notes after the results.", "values": {"filled_shells": {"Ag 4d": {"electrons_per_atom": 9.9, "centre_eV": -1.08, "lower_mark_eV": -2.8, "upper_mark_eV": -0.2}, "Cu 3d": {"electrons_per_atom": 9.1, "centre_eV": -3.79, "lower_mark_eV": -6.2, "upper_mark_eV": -1.9}, "F 2p": {"electrons_per_atom": 5.7, "centre_eV": -4.14, "lower_mark_eV": -6.0, "upper_mark_eV": -1.9}}, "shares_within_0.3_eV_of_the_valence_band_top_percent": {"Ag 4d": 76, "F 2p": 21, "Cu 3d": 2, "the rest": 1}, "shares_within_0.3_eV_of_the_conduction_band_bottom_percent": {"Cu 3d": 75, "F 2p": 18, "Ag 4d": 1, "the rest": 6}, "shares_of_the_highest_filled_state_percent": {"Ag 4d": 72, "F 2p": 25, "Cu 3d": 2, "the rest": 1}, "shares_of_the_lowest_empty_state_percent": {"Ag 4d": 5, "F 2p": 3, "Cu 3d": 1, "the rest": 92}}, "structure": {"cell": {"a": 7.026, "b": 5.52, "c": 7.11, "beta": 113.78}, "sites": [["Ag", "4e", 0.0929, 0.2168, 0.1031], ["Cu", "4e", 0.4127, 0.7454, 0.8859], ["F", "4e", 0.1397, 0.6438, 0.2381], ["F", "4e", 0.3175, 0.1178, 0.4601], ["F", "4e", 0.4155, 0.5933, 0.6355]], "relaxed_in": "r²SCAN+U (U = 3 eV on Cu)", "starting_structure": "a calculated one from the Alexandria database"}, "ground_state": {"method": "r²SCAN+U", "program": "our DFT code", "energy_above_hull_meV_per_atom": 0, "magnetic_order": "antiferromagnetic"}, "notes_on_the_results": {"notes": ["The remaining notes are on the crystal's structure and ground state.", "The electrons with a U may settle in several states, and this is the lowest that a search found in this cell."]}, "run_times": {"this_property": ["Our DFT code, r²SCAN+U single point with density of states (20 atoms, 80 k-points, 810-point k-mesh for the density of states, spin-polarised): 6.0 min on 16 vCPUs (Intel Xeon)."]}}